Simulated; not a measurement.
{"property": "capture of carriers at a defect's level", "host": "crystalline InGaZnO₄, with Ga and Zn ordered in rows", "formula": "InGaZnO4", "space_group": "P2/m", "defect": "Se on a site of O", "symbol": "Se_O", "level": "(+4/+3)", "lies_on": "site 2 of O's 4 kinds (1 Ga and 3 In at a mean 2.15 Å in the crystal)", "series": ["Capture at the levels of Se_O in crystalline InGaZnO₄, with Ga and Zn ordered in rows", "Capture at the (+4/+3) level of Se_O in crystalline InGaZnO₄, with Ga and Zn ordered in rows, alone and with a neighbouring defect", "Capture at the (+4/+3) level of defects on a site of O in crystalline InGaZnO₄, with Ga and Zn ordered in rows", "Capture at the (+4/+3) level of Se on an anion's site, in several hosts"], "method": "Every value is calculated by DFT, and not measured, in our plane-wave PAW DFT code. Each is under its method's name: the screened hybrid HSE06; DD-r²SCAN, which is r²SCAN with a share of 1/ε∞ = 0.247 of unscreened exact exchange; the middle-range hybrid HISS; or plain r²SCAN, whose gap is too narrow. The cell has 168 sites, on r²SCAN's lattice, with one mean-value k-point and smooth cutoffs centred on 510 eV (HSE06 and HISS) and 540 eV (DD-r²SCAN and r²SCAN). Each charge's start came from a search of many sites, shapes and spins in r²SCAN and HSE06. HSE06 relaxed those starts. To find two states that a downhill path joins, one charge's structure is then given the other charge and relaxed. Each method relaxed both states at those spins, and followed each along the line through the minima, with closed shells kept unpolarised. Lower electronic states were searched for at both minima's structures, and not at the other points. The points take a looser SCF tolerance than the default, which moved a test's energy by under 0.2 meV. Where the carrier leaves its orbital on the defect, the difference of the two curves is extended as a straight line. Levels have Kumagai and Oba's correction (Phys. Rev. B 89, 195205), and count from that method's own band edges. The ions beyond the cell are added, as a second vibration that a point charge displaces, to the relaxation energies, Huang–Rhys factors, light, barriers and cross-sections. Cross-sections follow Alkauskas, Yan and Van de Walle (Phys. Rev. B 90, 075202), on each method's anharmonic curves. All take HSE06's electron–phonon coupling with the bands within 26 meV of the edge, uncorrected for the cell's charge, and a point charge's Sommerfeld factor at HSE06's harmonic mean mass. That analysis is by our own code. There is no spin–orbit coupling, dispersion term, vibrational entropy or narrowing of the gap by vibrations.", "lab_check": {"result": "This kind missed most of the marks that were set before it was compared with measurements. Only its levels passed. The figures are HSE06's, mostly for Si, Ge and GaN, and no gate oxide or silicon nitride was checked.", "levels": "Passed in HSE06 and DD-r²SCAN, and missed in the other two. 55 of 57 were found, and missed by 0.13 eV on average (10% of the gap), and by up to 0.67. DD-r²SCAN's missed by 0.13, HISS's by 0.18 and r²SCAN's by 0.28. Differences within a host missed by 0.14 eV, which is 90% of their mean size, though those over 0.2 eV had the right sign in 93% of pairs. The only three in oxides (Ga₂O₃ and ZnO) were all about 0.4 eV too shallow (34 to 71% of their depth). HSE06's gaps of GaN and AlN are 8% too narrow, and the other hybrids' 5 to 16% too wide. Oxides' gaps may be further off.", "relaxation_energies": "Missed. 20 were too large by 0.17 eV on average (53% of the measured mean), as an offset and not a factor, and the other hybrids' were larger still. In GaN about 0.07 eV of that comes from how the measured ones are defined. Changes within a host were good to 28%, and those over 0.1 eV had the right sign in 96% of pairs. Ten phonon energies were 37% too low, largely as they leave out the ions beyond the cell.", "light": "Missed. All 16 energies were too low, by 0.45 eV on average (17%; DD-r²SCAN's missed by 12% and HISS's by 11%) and by up to 1.3 in ZnO, though changes over 0.2 eV within a host all had the right sign. Ten widths in GaN were within 11% on average, but their order was unreliable.", "cross_sections": "Missed badly. 30 of 44 got a value. The 16 that release under three times their relaxation energy were off by a median factor of 10, and by up to 10⁵. The other 14 were off by a median factor of about 6,000, and by up to 10¹⁰ or more, nearly all too low, as were all 7 at attractive centres.", "barriers": "Missed. The cross-sections' own had a value for only 11, which missed by 0.02 eV on average, or as much as their size. Of the 16 classical barriers on the curves, 8 were under 0.1 eV, and the rest were 0.12 to 2.3 eV. So a high barrier or a small cross-section here doesn't show that the real capture is slow."}, "known_error": "A random sample, of 69 levels of 25 defects, was repeated in HSE06 in a cell about twice as large, at one k-point. In gaps over 2 eV the levels moved by 0.3% of the gap on average, the relaxation energies by 1.5% of their mean and the barriers by 5% of theirs. In narrower gaps those were 1.3%, 7% and 27%, the last mostly in a few cases. Cross-sections typically moved under twofold, but at worst by over 10⁵ (in Ge). By the later, fuller set of those repeats, about one in nine distances between the minima, and one in seven Huang–Rhys factors, moved by 10% or more. Searching 26 crossings in all coordinates changed their barriers by about 20% of their mean, and lowered 5 by over 0.1 eV. In a small cell, VASP's HSE06 repeated 172 sums of the two relaxation energies to 0.3% of their mean in the wider gaps, and to 0.5% in the narrower. In one more it ended in another electronic state, and was 55% higher. A barrier that rests on an extended curve is rough. Searching 47 defects again, with three times the random moves, found a state that was over 0.1 eV lower at 5 of their 154 stable charges (3%), all in oxides.", "definitions": "Q is the mass-weighted distance along the straight line from the higher charge's minimum (x = 0) to the lower's (x = 1). A charge's relaxation energy is its energy at the other's structure above its own minimum. Its phonon energy is from the cell's curvature along Q about that minimum, and its Huang–Rhys factor counts the phonons in its relaxation. A barrier on the curves is the least classical energy at which the two states meet, with the carrier at its band's edge. Tunnelling or a crossing off the line can make a real activation energy far lower, and a repulsive centre's field adds to it. Marcus's is (released − λ)²/4λ, for the mean relaxation energy λ, where the two are within twofold. A capture is inverted if it releases more than the final charge's relaxation energy. Light's energies are vertical ones, between the level and that band's edge. They're given where they lie in the gap and both charges keep the carrier on the defect, and don't show that it glows. A width is at half height, for a Gaussian. It takes one vibration along the line for all those in the cell, and so is narrower than they would give wherever soft and stiff ones both take part. A cross-section is for direct capture by many phonons alone, into one final structure, and is the coefficient over √(3kT/m), with the density-of-states mass. It leaves out capture through excited or hydrogen-like states, other vibrations, Auger capture and light, so a real one can be far larger. The carrier is taken to be in its band, though many oxides trap holes by themselves. A host's atom between the sites, with an empty site beside it, has sometimes just swung aside by about 1 Å, with its bonds whole. A small v is a vacancy.", "notes_with_values_in_HSE06_unless_they_name_another_method": ["Some of these results are doubtful; see the notes after them."], "band_gap_eV": {"HSE06": 3.02, "DD-r²SCAN": 4.08, "HISS": 4.04, "r²SCAN": 1.79}, "level_above_valence_band_eV": {"HSE06": 1.71, "DD-r²SCAN": 2.19, "HISS": 2.34, "r²SCAN": 0.58}, "distance_between_the_minima_u½Å": {"HSE06": 4.82, "DD-r²SCAN": 4.76, "HISS": 4.69, "r²SCAN": 5.81}, "longest_move_of_an_atom_Å": {"HSE06": 0.34, "DD-r²SCAN": 0.35, "HISS": 0.34, "r²SCAN": 0.44}, "part_of_each_relaxation_energy_from_ions_beyond_the_cell_eV": 0.26, "states": [{"charge": 4, "net_spin_μB": 0, "structure_in_HSE06": "One Se lies between the sites, with 2 O at 1.76 to 1.83 Å, 3 In at 2.51 to 3.09 Å, 1 Ga at 2.78 Å and 1 Zn at 2.83 Å. A 4-fold site of O is empty, 1.51 Å from the Se. Of the host's other atoms, these have drawn together: In–Ga from 3.63 to 3.00 Å, In–O from 3.38 to 2.15 Å and In–Zn from 3.54 to 2.97 Å. Of the host's other atoms, these have drawn apart: In–O from 2.17 to 2.97 Å.", "relaxation_energy_eV": {"HSE06": 2.05, "DD-r²SCAN": 2.21, "HISS": 2.36, "r²SCAN": 1.67}, "phonon_energy_meV": {"HSE06": 36, "DD-r²SCAN": 39, "HISS": 41, "r²SCAN": 31}, "Huang_Rhys_factor": {"HSE06": 53.0, "DD-r²SCAN": 54.0, "HISS": 55.0, "r²SCAN": 49.0}}, {"charge": 3, "net_spin_μB": 1, "structure_in_HSE06": "One Se lies between the sites, with 2 O at 1.83 to 2.28 Å, 2 In at 2.50 to 2.90 Å and 1 Ga at 2.63 Å. A 4-fold site of O is empty, 1.17 Å from the Se. Of the host's other atoms, these have drawn together: In–Ga from 3.63 to 3.01 Å and In–O from 3.38 to 2.18 Å. Of the host's other atoms, these have drawn apart: In–O from 2.17 to 2.86 Å.", "relaxation_is_a_rough_one_from_an_extended_curve_in": "HSE06, DD-r²SCAN, HISS and r²SCAN", "relaxation_energy_eV": {"HSE06": 1.49, "DD-r²SCAN": 1.7, "HISS": 1.74, "r²SCAN": 1.44}, "phonon_energy_meV": {"HSE06": 21, "DD-r²SCAN": 22, "HISS": 23, "r²SCAN": 16}, "Huang_Rhys_factor": {"HSE06": 62.0, "DD-r²SCAN": 68.0, "HISS": 68.0, "r²SCAN": 78.0}}], "electron_capture": {"reaction": "Se_O(+4) + e⁻ → Se_O(+3)", "centre": "attractive", "energy_released_eV": {"HSE06": 1.31, "DD-r²SCAN": 1.9, "HISS": 1.7, "r²SCAN": 1.21}, "barrier_rests_on_an_extended_curve_in": "HSE06, DD-r²SCAN, HISS and r²SCAN", "barrier_on_the_curves_eV": {"HSE06": 0.01, "DD-r²SCAN": 0.01, "HISS": 0.0, "r²SCAN": 0.01}, "Marcus's_barrier_eV": {"HSE06": 0.03, "DD-r²SCAN": 0.0, "HISS": 0.01, "r²SCAN": 0.02}, "doubts_on_the_cross_section": "The coupling along the line is very weak, as it is where symmetry forbids it, so other vibrations, or a band just past the edge, may carry the capture. An attractive centre often captures much faster through its hydrogen-like states.", "direct_multiphonon_cross_section_at_300_K_cm²": {"HSE06": 1.4e-15, "DD-r²SCAN": 1.3e-15, "HISS": 1.6e-15, "r²SCAN": 1.7e-15}, "its_range_among_the_hybrids_in_decades": 0.1, "in_HSE06": {"coupling_eV_per_u½Å": 0.0015, "coupling_taken_at": "Se_O(+3)", "Sommerfeld_factor_at_300_K": 27.0, "coefficient_at_300_K_cm³_per_s": 3.2e-08, "cross_section_cm²": {"150 K": 3e-15, "450 K": 8.3e-16}, "its_activation_energy_near_300_K_eV": -0.03}}, "hole_capture": {"reaction": "Se_O(+3) + h⁺ → Se_O(+4)", "centre": "repulsive", "energy_released_eV": {"HSE06": 1.71, "DD-r²SCAN": 2.19, "HISS": 2.34, "r²SCAN": 0.58}, "barrier_rests_on_an_extended_curve_in": "r²SCAN", "barrier_on_the_curves_eV": {"HSE06": 0.02, "DD-r²SCAN": 0.0, "HISS": 0.0}, "Marcus's_barrier_eV": {"HSE06": 0.0, "DD-r²SCAN": 0.01, "HISS": 0.01, "r²SCAN": 0.15}, "doubts_on_the_cross_section": "In HSE06 the curves cross close to the minimum at which the coupling was taken, where a coupling that is linear in the move vanishes, so the cross-section may be off tenfold or more, mostly by being too small. A point charge overstates the repulsion of so heavy or weakly screened a carrier.", "direct_multiphonon_cross_section_at_300_K_cm²": {"HSE06": "under 1e-24", "r²SCAN": "under 1e-24"}, "in_HSE06": {"coupling_eV_per_u½Å": 0.016, "coupling_taken_at": "Se_O(+3)", "Sommerfeld_factor_at_300_K": 6.7e-09}}, "agreement_between_methods": {"the_level_lies": {"in the gap's upper half": "HSE06, DD-r²SCAN and HISS", "in the gap's lower half": "r²SCAN"}, "the_lower_barrier_on_the_curves_is": {"neither, within 0.05 eV or both too high": "HSE06, DD-r²SCAN and HISS", "the electron's": "r²SCAN"}, "the_electron's_capture_is": {"not inverted": "HSE06, HISS and r²SCAN", "inverted": "DD-r²SCAN"}, "the_hole's_capture_is": {"not inverted": "HSE06, DD-r²SCAN, HISS and r²SCAN"}, "range_of_λ_among_the_hybrids_as_percent_of_its_mean": 15}, "atoms_in_HSE06": {"orbital_that_takes_the_carrier": "By Löwdin's projections at x = 0.5 and one k-point, which can make like atoms differ, it has 40% on Se1 (mostly p) and 25% on O1 (mostly p), and 1% on the half of the atoms that is furthest from the defect.", "bonds_and_near_distances_that_change_most_Å_from_+4_to_+3": ["O1–Se1 1.759 → 2.284", "O1–In5 2.433 → 2.184", "Ga1–Se1 2.782 → 2.635", "In3–Se1 3.044 → 2.898", "In4–O1 2.318 → 2.180", "In4–Se1 3.087 → 3.200"], "columns": "atom | place at x = 0, in Å from the defect's middle | move to x = 1, in Å | moments at x = 0 and 1, in μB | Bader charges likewise", "nearest_atoms": ["Se1 | -0.75 0.01 0.07 | 0.34 -0.02 0.02 | 0.00 0.42 | 1.00 0.37", "O1 | -2.50 0.13 -0.03 | -0.18 -0.07 -0.10 | 0.00 0.31 | -1.16 -1.15", "O2 | -0.75 -0.83 1.70 | 0.11 -0.02 0.01 | 0.00 0.04 | -1.22 -1.19", "O3 | -0.90 0.91 -2.09 | 0.03 0.04 -0.08 | 0.00 0.02 | -1.27 -1.27", "Ga1 | 0.84 0.06 2.35 | 0.07 0.02 0.02 | 0.00 0.02 | 1.94 1.94", "In1 | 2.58 -1.06 -1.36 | -0.07 0.03 0.02 | 0.00 0.03 | 1.95 1.93", "In2 | -0.90 -1.37 -2.03 | -0.07 0.08 0.05 | 0.00 0.01 | 1.86 1.88", "In3 | 0.76 2.12 -1.51 | 0.01 -0.01 0.03 | 0.00 0.02 | 1.94 1.93", "O4 | 2.27 -0.92 1.85 | 0.08 -0.02 0.12 | 0.00 0.01 | -1.33 -1.33", "O5 | 0.72 1.85 2.01 | 0.03 0.04 0.10 | 0.00 0.01 | -1.32 -1.32", "Zn1 | -2.75 0.06 2.07 | 0.04 -0.01 -0.19 | 0.00 0.01 | 1.36 1.36", "In4 | -2.60 2.03 -1.34 | 0.02 -0.10 0.12 | 0.00 0.00 | 1.98 1.98", "In5 | -4.29 -1.02 -1.23 | 0.01 0.03 0.04 | 0.00 0.02 | 2.00 1.99"]}, "curves_in_HSE06": {"columns": "x | Q in u½Å | the cell's energy in eV above its own minimum, of Se_O(+4) | of Se_O(+3). Brackets mark a point that the curve leaves out, as one charge's electrons are changing their state there or before it, and a dash one that wasn't obtained.", "points": ["-0.64 | -3.07 | 2.664 | (3.739)", "-0.51 | -2.43 | 1.452 | (2.524)", "-0.36 | -1.73 | 0.639 | (1.706)", "-0.23 | -1.10 | 0.228 | (1.285)", "0.00 | 0.00 | 0.000 | (0.989)", "0.25 | 1.20 | 0.183 | 0.681", "0.50 | 2.41 | 0.616 | 0.314", "0.75 | 3.61 | 1.177 | 0.078", "1.00 | 4.82 | 1.791 | 0.000", "1.33 | 6.42 | 2.595 | 0.130", "1.72 | 8.30 | (3.378) | 0.579", "2.15 | 10.34 | (4.161) | 1.383", "2.60 | 12.50 | – | 2.725"]}, "host_crystal": {"primitive_cell_Å": ["6.6346 0.0248 0.0275", "-1.6479 2.8543 0.0000", "1.6985 0.9806 8.6074"], "supercell_matrix": [[-2, -3, 1], [0, 3, -1], [-1, -3, -1]], "nearest_image_Å": 13.2, "means_over_directions_in_r²SCAN": {"optical_permittivity": 4.05, "static_permittivity": 11.9, "mean_longitudinal_optical_phonon_meV": 70}, "masses_of_one_band_and_valley_in_HSE06": {"electron": {"density_of_states": 0.25, "harmonic_mean": 0.25}, "hole": {"density_of_states": 2.1, "harmonic_mean": 1.7}}}, "notes_on_the_results": {"notes_with_values_in_HSE06_unless_they_name_another_method": ["In Se_O(+4), Se has left its site.", "In Se_O(+3), Se has left its site.", "Se_O(+3) is never the lowest charge (a negative U), by at least 0.67 eV: +4 and +2 are equal at 1.04 eV from the valence band's edge, though their lowest states and its own aren't all on one kind of site.", "In HSE06, DD-r²SCAN, HISS and r²SCAN the charge correction of Se_O(+4) is large or fits poorly, so the level is less sure.", "In HSE06, DD-r²SCAN, HISS and r²SCAN the charge correction of Se_O(+3) is large or fits poorly, so the level is less sure.", "In r²SCAN the relaxation energy of Se_O(+4) is from a calculated point that the curves leave out, where the carrier has partly spread. The extended curve passes above it, at 2.06 eV, since the spreading lowers that point and the extension can overshoot, so the hole's barrier is rough.", "In r²SCAN the curves leave out one or more points at or between the minima, from where the energy or slope breaks from their trend, so barriers beyond that are less sure."]}, "run_times": ["HSE06 relaxation and search for lower electronic states in our DFT code, 3 runs (168 atoms): 23 to 40 s each on one H200.", "HSE06 in our DFT code: both charges' relaxations, the points of both curves, and the searches for lower electronic states (168 atoms): 251 s on one H200.", "HSE06 relaxation of the perfect supercell, and band edges in the primitive cell, in our DFT code (168 atoms): 20 s on one H200.", "HSE06 electron–phonon couplings with the band edges in our DFT code (168 atoms): 134 s on one H200.", "DD-r²SCAN in our DFT code: both charges' relaxations, the points of both curves, and the searches for lower electronic states (168 atoms): 293 s on one H200.", "DD-r²SCAN relaxation of the perfect supercell, and band edges in the primitive cell, in our DFT code (168 atoms): 27 s on one H200.", "HISS in our DFT code: both charges' relaxations, the points of both curves, and the searches for lower electronic states (168 atoms): 276 s on one H200.", "HISS relaxation of the perfect supercell, and band edges in the primitive cell, in our DFT code (168 atoms): 41 s on one H200.", "r²SCAN in our DFT code: both charges' relaxations, the points of both curves, and the searches for lower electronic states (168 atoms): 1,058 s on 32 vCPUs (Intel Xeon).", "r²SCAN relaxation of the perfect supercell, and band edges in the primitive cell, in our DFT code (168 atoms): 18 s on 32 vCPUs (AMD EPYC)."]}